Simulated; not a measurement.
{"series": "Core levels of the products of the adsorption of oxidants on bare Cu(111)", "what_changes": "the oxidant", "about": "These values are gathered from the members' own records, and the series may have further members that aren't given here. A pair of members is compared in the methods that have both. The methods disagree on it if two put it in opposite orders, each by more than any stated margin, and it's otherwise too close to tell if one is within that margin. Signs are counted likewise. A percentage is null where the mean size is within the margin. Agreement between methods doesn't show that they're right.", "quantities": [{"quantity": "O 1s binding energy from the Fermi level, in eV", "methods_and_checks": ["Plane-wave PAW DFT in VASP 6.6.1, as the difference of total energies with and without a core hole, corrected on a surface for the hole's periodic images. Each functional takes the same structure, which r²SCAN+rVV10 in our DFT code relaxed, mostly from a learned potential's proposal. Each element's binding energies are tied to one measured line, so the functionals' agreement on their size shows little, and it's their changes between members that test them. The runs have a frozen core, and on our test molecules r²SCAN's 2p shifts of Al, Si, P and S were on average 6 to 7% larger than all-electron PySCF's, by up to 0.6 eV, and some metals' were off by as large a share or more. A small shift whose initial- and final-state parts nearly cancel can be off by a larger one. A member with unlike atoms of an element gives the sort that its note names. Unless the quantity names an element, that atom can be of another element from one member to the next, as the one that binds comes first. Outside metals each face has its own zero, its vacuum level, so a change of binding energy between faces includes that of their potentials, and spectra wouldn't show it as it stands. Members can differ in their site and coverage, and their own records have the known errors."], "members": [{"member": "H2O2", "note": "1s of O in OH, bonded to H, and to 3 Cu of the surface", "r²SCAN": 531.15, "RPBE": 531.17, "PBEsol": 531.29}, {"member": "O3", "note": "1s of O, bonded to 3 Cu of the surface", "r²SCAN": 528.66, "RPBE": 528.8, "PBEsol": 529.02}, {"member": "N2O", "note": "1s of O, bonded to 3 Cu of the surface", "r²SCAN": 528.71, "RPBE": 528.84, "PBEsol": 529.06}], "agreement": {"margin": 0.1, "all methods": {"on_each_member's_sign": {"agree": 3, "disagree": 0}, "on_each_pair's_order": {"agree": 2, "disagree": 0, "too_close_to_tell": 1}}, "RPBE against r²SCAN": {"on_each_member's_sign": {"agree": 3, "disagree": 0}, "on_each_pair's_order": {"agree": 2, "disagree": 0, "too_close_to_tell": 1}, "mean_difference": 0.0967, "mean_absolute_difference_as_percent_of_the_mean_size": 0.0, "mean_absolute_difference_in_changes_between_members_as_percent_of_their_mean_size": 4.8}, "PBEsol against r²SCAN": {"on_each_member's_sign": {"agree": 3, "disagree": 0}, "on_each_pair's_order": {"agree": 2, "disagree": 0, "too_close_to_tell": 1}, "mean_difference": 0.283, "mean_absolute_difference_as_percent_of_the_mean_size": 0.1, "mean_absolute_difference_in_changes_between_members_as_percent_of_their_mean_size": 8.8}}}, {"quantity": "shift of the named atom's line from the free molecule's, in eV", "methods_and_checks": ["Plane-wave PAW DFT in VASP 6.6.1, as the difference of total energies with and without a core hole, corrected on a surface for the hole's periodic images. Each functional takes the same structure, which r²SCAN+rVV10 in our DFT code relaxed, mostly from a learned potential's proposal. Each element's binding energies are tied to one measured line, so the functionals' agreement on their size shows little, and it's their changes between members that test them. The runs have a frozen core, and on our test molecules r²SCAN's 2p shifts of Al, Si, P and S were on average 6 to 7% larger than all-electron PySCF's, by up to 0.6 eV, and some metals' were off by as large a share or more. A small shift whose initial- and final-state parts nearly cancel can be off by a larger one. A member with unlike atoms of an element gives the sort that its note names. Unless the quantity names an element, that atom can be of another element from one member to the next, as the one that binds comes first. Outside metals each face has its own zero, its vacuum level, so a change of binding energy between faces includes that of their potentials, and spectra wouldn't show it as it stands. Members can differ in their site and coverage, and their own records have the known errors."], "members": [{"member": "H2O2", "note": "1s of O in OH, bonded to H, and to 3 Cu of the surface; counted from free H2O2's O bonded to H and O", "r²SCAN": -4.87, "RPBE": -5.07, "PBEsol": -4.76}, {"member": "O3", "note": "1s of O, bonded to 3 Cu of the surface; counted from free O3's O bonded to O", "r²SCAN": -8.24, "RPBE": -8.16, "PBEsol": -7.84}, {"member": "N2O", "note": "1s of O, bonded to 3 Cu of the surface; counted from free N2O's O bonded to N", "r²SCAN": -8.24, "RPBE": -8.19, "PBEsol": -7.84}], "agreement": {"margin": 0.1, "all methods": {"on_each_member's_sign": {"agree": 3, "disagree": 0}, "on_each_pair's_order": {"agree": 2, "disagree": 0, "too_close_to_tell": 1}}, "RPBE against r²SCAN": {"on_each_member's_sign": {"agree": 3, "disagree": 0}, "on_each_pair's_order": {"agree": 2, "disagree": 0, "too_close_to_tell": 1}, "mean_difference": -0.0233, "mean_absolute_difference_as_percent_of_the_mean_size": 1.5, "mean_absolute_difference_in_changes_between_members_as_percent_of_their_mean_size": 8.3}, "PBEsol against r²SCAN": {"on_each_member's_sign": {"agree": 3, "disagree": 0}, "on_each_pair's_order": {"agree": 2, "disagree": 0, "too_close_to_tell": 1}, "mean_difference": 0.303, "mean_absolute_difference_as_percent_of_the_mean_size": 4.3, "mean_absolute_difference_in_changes_between_members_as_percent_of_their_mean_size": 8.6}}}, {"quantity": "shift from the substrate's own line, of a surface atom that the species has changed, in eV", "methods_and_checks": ["Plane-wave PAW DFT in VASP 6.6.1, as the difference of total energies with and without a core hole, corrected on a surface for the hole's periodic images. Each functional takes the same structure, which r²SCAN+rVV10 in our DFT code relaxed, mostly from a learned potential's proposal. Each element's binding energies are tied to one measured line, so the functionals' agreement on their size shows little, and it's their changes between members that test them. The runs have a frozen core, and on our test molecules r²SCAN's 2p shifts of Al, Si, P and S were on average 6 to 7% larger than all-electron PySCF's, by up to 0.6 eV, and some metals' were off by as large a share or more. A small shift whose initial- and final-state parts nearly cancel can be off by a larger one. A member with unlike atoms of an element gives the sort that its note names. Unless the quantity names an element, that atom can be of another element from one member to the next, as the one that binds comes first. Outside metals each face has its own zero, its vacuum level, so a change of binding energy between faces includes that of their potentials, and spectra wouldn't show it as it stands. Members can differ in their site and coverage, and their own records have the known errors."], "members": [{"member": "H2O2", "note": "2p3/2 of surface Cu bonded to 9 Cu, and to O of the species", "r²SCAN": -0.4, "RPBE": -0.4, "PBEsol": -0.39}, {"member": "O3", "note": "2p3/2 of surface Cu bonded to 9 Cu, and to O of the species", "r²SCAN": -0.39, "RPBE": -0.37, "PBEsol": -0.37}, {"member": "N2O", "note": "2p3/2 of surface Cu bonded to 9 Cu, and to O of the species", "r²SCAN": -0.38, "RPBE": -0.36, "PBEsol": -0.35}], "agreement": {"margin": 0.1, "all methods": {"on_each_member's_sign": {"agree": 3, "disagree": 0}, "on_each_pair's_order": {"agree": 0, "disagree": 0, "too_close_to_tell": 3}}, "RPBE against r²SCAN": {"on_each_member's_sign": {"agree": 3, "disagree": 0}, "on_each_pair's_order": {"agree": 0, "disagree": 0, "too_close_to_tell": 3}, "mean_difference": 0.0133, "mean_absolute_difference_as_percent_of_the_mean_size": 3.4, "mean_absolute_difference_in_changes_between_members_as_percent_of_their_mean_size": null}, "PBEsol against r²SCAN": {"on_each_member's_sign": {"agree": 3, "disagree": 0}, "on_each_pair's_order": {"agree": 0, "disagree": 0, "too_close_to_tell": 3}, "mean_difference": 0.02, "mean_absolute_difference_as_percent_of_the_mean_size": 5.1, "mean_absolute_difference_in_changes_between_members_as_percent_of_their_mean_size": null}}}]}